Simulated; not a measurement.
{"formula": "SiC", "space_group": "F-43m", "property": "point defect", "of": {"defect": "Mo on Si's site"}, "method": {"name": "HSE06 supercell at one k-point, with the atoms relaxed from where r²SCAN left them after a search in PBEsol, and corrected for its size, with r²SCAN's changes of energy in a larger supercell of 144 atoms", "program": "VASP 6.6.1, with our DFT code for the band gap and the permittivities, and pydefect 0.10.1 for the correction", "known_error": "Twelve levels of V to Ni in five semiconductors, none an oxide or halide, lay 0.2 eV too near the valence band on average and up to 0.75; those tests had no larger supercell, no relaxation in the hybrid and no 4d or 5d guest. This method failed a later check on impurities of many sorts, though it would have passed without the cases in Ge. It missed 11 of 52 measured levels, and we allowed at most a fifth. With each missed one put at a band edge, it was off by 17% of the gap on average, and a guess of mid-gap by 24%. That leaves out 54 more, which it hadn't settled or hadn't been run for. Of the 33 in hosts other than Ge it missed 2, and was off by 9%, against that guess's 24%."}, "notes": ["Where Mo has a partly filled d or f shell, its levels are less sure, since its starting structures and spins come from semilocal functionals, and a hybrid too can misplace such a shell.", "Each charge's spin was chosen at a k-point that splits degenerate levels, and in PBEsol unless another came close there, so a higher one may be the true one. Only the nearest neighbours are listed, so longer bonds may be left out.", "The remaining notes are on the crystal's structure and ground state.", "The gap in r²SCAN is typically 20 to 30% too narrow, by our tests."], "values": {"host_band_gap_eV": 2.23, "stable_charges": [2, 1, 0], "transition_levels": [{"charges": "+2/+1", "above_valence_band_eV": 0.67, "below_conduction_band_eV": 1.56}, {"charges": "+1/0", "above_valence_band_eV": 1.29, "below_conduction_band_eV": 0.94}], "capture_of_a_carrier": {"charge_before": 0, "captures": "hole", "zero_phonon_line_eV": 1.29, "relaxation_energy_eV": 0.31, "mean_phonon_energy_meV": 92, "huang_rhys_factor": 3.4, "classical_barrier_to_nonradiative_capture_eV": 0.79, "emission_peak_if_radiative_eV": 0.98, "emission_width_at_300_K_eV": 0.41}}, "structure": {"cell": {"a": 4.356}, "sites": [["Si", "4a", 0, 0, 0], ["C", "4c", 0.25, 0.25, 0.25]], "relaxed_in": "r²SCAN", "starting_structure": "a measured one from the Crystallography Open Database"}, "ground_state": {"method": "r²SCAN", "program": "our DFT code", "energy_above_hull_meV_per_atom": 0, "magnetic_order": "none"}, "notes_on_the_results": {"notes": ["Charges from +2 to −2 were calculated, in a supercell of 72 atoms whose images lie 9.7 Å apart. There, at one mean-value k-point, away from Γ, VASP relaxed 19 defect structures with PBEsol, and then, with r²SCAN, the best at each charge that the defect held. A relaxation stops, often at its first step in the second functional, once it is predicted to gain under 4 meV more in the first or 8 meV in the second, and that gain is counted. One that runs out of steps may have up to 50 meV left. The size correction (after Kumagai and Oba) uses a static permittivity of 9.8.", "VASP then relaxed the perfect cell and five of the defect's structures in HSE06, on the same lattice. The perfect cell's atoms hardly moved. The valence-band top is the perfect cell's highest level, moved by r²SCAN's step from its k-point to the true top, and the gap of 2.2 eV is HSE06's by our DFT code.", "With r²SCAN, VASP also relaxed the states that are stable or nearly so in a larger supercell, of 144 atoms whose images lie 12.7 Å apart, and corrected them likewise. That changed their energies by −0.10 eV at +2, −0.01 eV at +1 and +0.02 eV at 0. HSE06 wasn't run in that cell, and its energies at those charges are given the same changes.", "As the Fermi level rises through the gap, the defect's charge goes from +2 to +1, then 0. (+2/+1) lies 0.67 eV above the valence-band top and 1.56 eV below the conduction-band bottom. (+1/0) lies 1.29 eV above the valence-band top and 0.94 eV below the conduction-band bottom. No negative state was found to be stable in the gap.", "Counting from the valence-band top, the study from r²SCAN's energies, in the same gap, has (+2/+1) at 0.89 eV; (+1/0) at 1.45 eV.", "At a charge of +2, it has 4 C at 1.94 Å, where Si had 4 C at 1.89 Å. At a charge of +1, with one unpaired electron and 84% of the atoms' spin on one Mo, it has 4 C at 1.98 Å, where Si had 4 C at 1.89 Å. At a charge of 0, with two unpaired electrons and 86% of the atoms' spin on one Mo, it has 4 C at 2.02 Å, where Si had 4 C at 1.89 Å.", "The defect's own relaxation in HSE06 gained 0.00 eV at +2, 0.01 eV at +1, 0.01 eV at 0, 0.01 eV at −1 and 0.01 eV at −2.", "At a charge of 0 the defect can capture a hole from the valence-band top, which frees 1.29 eV. The atoms then move, by 0.6 amu^½ Å in mass-weighted distance, and give 0.31 eV to phonons, so the emission peaks at 0.98 eV. Of that relaxation, 0.11 eV is the correction for the cell's size, mostly for the ions' polarisation beyond it. The motion and its forces are only those within the cell. By the forces that set off that motion, the phonons' mean energy is 92 meV, and so the Huang–Rhys factor is 3.4. That makes the band 0.40 eV wide at half its height in the cold, and 0.41 eV at 300 K. The two states' parabolas cross 0.79 eV up, which is the classical barrier to capture without light. Any error in HSE06's gap passes into these energies. Stiff modes rule the phonons' mean energy, so the Huang–Rhys factor is a lower bound. This isn't the light of a transition within Mo's own d or f shells, which wasn't calculated. In our one test, HSE06 put the emission of C in GaN 0.6 eV too low.", "The functionals r²SCAN, HSE06 and DD-RSH-CAM agree that this defect can turn positive (a donor level), and that it is stable at a charge of +2, +1 and 0. A level counts here however deep it is, and needn't dope the crystal. Of the levels that can be compared, (+1/0) differs most: r²SCAN, HSE06 and DD-RSH-CAM put it 65%, 58% and 54% of the way up their gaps, and differ by 11% of the gap. These results aren't independent: each hybrid starts from r²SCAN's structures and spins and tries no other charge, and r²SCAN takes HSE06's band edges.", "Across a series of dopants on Si's site in this crystal, r²SCAN, HSE06 and DD-RSH-CAM mostly agree on the trend of the levels that all three give as values. Among 16 dopants, 63 pairs of those levels have the same charges and lie at least 5% of the gap apart in some functional, and all three put 58 of these pairs in the same order. That leaves out any level that one of them doesn't settle, on which they may agree less. On whether a dopant can turn positive, negative, both or neither anywhere in the gap, they agree for 14 of the 20 whose stable charges all three give."]}, "run_times": {"this_property": ["Our DFT code, r²SCAN single point (2 atoms, 432 k-points): 3 s on 4 vCPUs (AMD EPYC).", "Our DFT code, HSE06 single point with band energies (2 atoms, 432 k-points, bands at 1 k-point): 4 s on 16 vCPUs (AMD EPYC).", "Our DFT code, r²SCAN single point with band energies (2 atoms, 10×10×10 k-mesh, bands at 4 k-points): 3 s on 4 vCPUs (AMD EPYC).", "Our DFT code, r²SCAN DFPT Γ-point phonons, permittivity and Born charges with their ground state (2 atoms, 432 k-points, further k-points of its own for the field's response): 5 s on 4 vCPUs (AMD EPYC).", "pydefect, finite-size charge corrections, 27 runs: 2 to 3 s each on 4 vCPUs, summing to 57 s.", "Its runs, timed or not, include those on the perfect crystal, and the semilocal search for the defect's structures."]}}